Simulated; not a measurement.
{"formula": "Sc6CoIn2", "space_group": "P-62m", "property": "plasma frequency and Fermi velocity", "method": {"name": "r²SCAN", "program": "The DFT code and BoltzTraP2 26.3.1", "known_error": "In our tests on 28 metals, its plasma frequencies missed the measured ones by 13% in the median and were mostly too high, most of all in the magnets Fe and FeSn, at 1.7 and 2.6 times the measured."}, "notes": ["BoltzTraP2 interpolated the bands from 100 irreducible k-points. The sums over the Fermi surface are at 300 K, without spin–orbit coupling. The plasma frequency is Drude's, unscreened. All electrons are taken to have one mean free path λ, which isn't calculated. Correlations that make electrons heavier are left out.", "These are the figures of the magnetic order that is given, and can change much with that order.", "The remaining notes are on the crystal's structure and ground state.", "r²SCAN puts the magnetic metals Cr, Fe and Co too low in energy beside many of their compounds, so one that has been made can seem unstable, most of all where that element is among its competing phases.", "r²SCAN can give a metal moments that are too large, or that the real one lacks, and can choose the wrong order."], "structure": {"cell": {"a": 8.162, "c": 3.455}, "sites": [["Sc", "3f", 0.3875, 0, 0], ["Sc", "3g", 0.7589, 0, 0.5], ["Co", "1a", 0, 0, 0], ["In", "2d", "1/3", "2/3", 0.5]], "relaxed_in": "r²SCAN", "starting_structure": "a calculated one from the Alexandria database"}, "values": {"plasma_frequency_eV": 2.64, "rms_fermi_velocity_1e5_m_per_s": 3.33, "resistivity_times_mean_free_path_1e-16_ohm_m2": 26.6, "lowest_plasma_frequency_eV": 1.58, "highest_plasma_frequency_eV": 3.99, "resistivity_times_mean_free_path_along_best_axis_1e-16_ohm_m2": 12.9, "resistivity_times_mean_free_path_along_worst_axis_1e-16_ohm_m2": 57.3, "spin_polarisation_of_current_percent": 11}, "ground_state": {"method": "r²SCAN", "program": "dft", "energy_above_hull_meV_per_atom": 32, "magnetic_order": "ferromagnetic"}, "notes_on_the_results": {"notes": ["The plasma frequency is 1.58 eV in the ab plane and 3.99 along c, with a root mean square of 2.64.", "The resistivity times λ is 57.3 × 10⁻¹⁶ Ω m² in the ab plane and 12.9 along c, with a harmonic mean of 26.6.", "The mean plasma frequency is 1.97 eV for the majority spin and 1.76 eV for the minority spin, which add in squares. In these sums the two spins have 0.48 and 0.05 states per eV and atom, with root-mean-square velocities of 2.62 and 6.89 × 10⁵ m/s. With one relaxation time, the current's spin polarisation is 11%, in favour of the majority spin."]}, "run_times": {"this_property": ["r²SCAN single point with band energies, 3 runs (9 atoms, 504 k-points, spin-polarised): from 30 s (bands at 56 k-points) to 53 s (bands at 320 k-points) on 16 vCPUs (AMD EPYC), summing to 1.9 min.", "BoltzTraP2, band interpolation and Boltzmann transport, 2 runs (9 atoms, 16 bands): 5 s (56 irreducible k-points) and 6 s (100 irreducible k-points) on 4 vCPUs (AMD EPYC).", "Together these used 31 vCPU-minutes."]}}